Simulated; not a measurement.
{"formula": "Ba3SiO5", "space_group": "P-43m", "property": "electric field gradients and quadrupole couplings", "method": {"name": "r²SCAN", "program": "dft", "known_error": "In our tests on 74 crystals, 83 quadrupole couplings of various elements lay typically 10% from the measured ones, and within 25% four times in five, though small ones can be far off."}, "notes": ["The gradients are for atoms at rest. Vzz is the tensor's principal value of largest size. A coupling is the size of eQVzz/h, for the isotope's tabulated quadrupole moment Q (Stone, IAEA, INDC(NDS)-0833, 2021). A site's number counts its element's sites in the structure's order.", "The remaining notes are on the crystal's structure and ground state.", "The gap in r²SCAN is typically 20 to 30% too narrow, by our tests."], "structure": {"cell": {"a": 5.488}, "sites": [["Ba", "3c", 0, 0.5, 0.5], ["Si", "1a", 0, 0, 0], ["O", "1b", 0.5, 0.5, 0.5], ["O", "4e", 0.173, 0.173, 0.173]], "relaxed_in": "r²SCAN", "starting_structure": "a calculated one from the Open Quantum Materials Database"}, "values": {"sites": {"Ba": {"Vzz_1e21_V_per_m2": -10.1, "asymmetry": 0.0, "isotope": "137Ba", "quadrupole_coupling_size_MHz": 57.7, "highest_NQR_line_MHz": 28.8}, "Si": {"Vzz_1e21_V_per_m2": 0.0}, "O1": {"Vzz_1e21_V_per_m2": 0.0}, "O2": {"Vzz_1e21_V_per_m2": 3.69, "asymmetry": 0.0, "Vzz_axis": "along ⟨111⟩ (towards a neighbouring Si)", "isotope": "17O", "quadrupole_coupling_size_MHz": 2.29, "highest_NQR_line_MHz": 0.686}}}, "ground_state": {"method": "r²SCAN", "program": "dft", "energy_above_hull_meV_per_atom": 89, "magnetic_order": "none"}, "notes_on_the_results": {"notes": ["By Löwdin's projections, O2's p orbital along the axis of Vzz holds 1.63 electrons, and the two across it 1.74 each on average. These counts move charge from anions to cations, so they compare only between sites with like neighbours, and to about 0.03 electron. In our tests an imbalance of under 0.2 electron followed the gradient poorly.", "The remaining notes are on the crystal's structure and ground state.", "The crystal lies 89 meV per atom above another structure of this formula, a measured one (COD 2106454) in space group I4/mcm."]}, "run_times": {"this_property": ["r²SCAN single point with electric field gradients (9 atoms, 256 k-points): 7 s on 4 vCPUs (AMD EPYC).", "r²SCAN single point (9 atoms, 256 k-points): 7 s on 4 vCPUs (AMD EPYC).", "Together these used 56 vCPU-seconds."]}}